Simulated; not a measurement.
{"formula": "Ge3N4", "space_group": "Fd-3m", "property": "dielectric response", "method": {"name": "r²SCAN perturbation theory, at 0 K", "program": "dft", "known_error": "In our tests against measurements, in r²SCAN, electronic permittivities of main-group and closed-shell compounds were typically 4% too high (65 crystals), and static ones under 20 were 4% off (85, mostly measured at room temperature)."}, "notes": ["The indices and the reflectance, at normal incidence, hold well below the gap and above the vibrations, and the polarisability is by Clausius and Mossotti's relation.", "Tensors have x along a and y in the plane of a and b, and a Born tensor is that of the atom at its site's listed position, with a row for each direction of the field. An element's sites are numbered in the structure's order.", "The listed frequencies are harmonic, at Γ and transverse, with each degenerate set given once. Stability away from Γ wasn't calculated.", "The remaining notes are on the crystal's structure and ground state.", "The gap in r²SCAN is typically 20 to 30% too narrow, by our tests."], "caution": "The crystal's structure or ground state is in some doubt; see the notes after the results.", "values": {"static_permittivity": 14.8, "electronic_permittivity": 6.31, "ionic_permittivity": 8.47, "refractive_index": 2.51, "principal_refractive_indices": [2.512, 2.512, 2.512], "birefringence": 0.0, "reflectance_below_the_gap": 0.185, "electronic_polarisability_Å3_per_formula_unit": 10.6, "static_permittivity_tensor": [[14.8, 0, 0], [0, 14.8, 0], [0, 0, 14.8]], "electronic_permittivity_tensor": [[6.31, 0, 0], [0, 6.31, 0], [0, 0, 6.31]], "born_charges_e": [{"site": "Ge1", "mean": 3.6}, {"site": "Ge2", "mean": 4.03, "tensor": [[4.03, 0.17, 0.17], [0.17, 4.03, 0.17], [0.17, 0.17, 4.03]]}, {"site": "N", "mean": -2.92, "tensor": [[-2.92, -0.3, -0.3], [-0.3, -2.92, -0.3], [-0.3, -0.3, -2.92]]}], "infrared_active_frequencies_cm-1": [229, 411, 480, 669], "permittivity_that_each_adds": [0.0, 0.04, 7.26, 1.17], "other_optical_frequencies_cm-1": [155, 245, 251, 457, 459, 472, 543, 584, 680, 725, 827, 853], "highest_polar_longitudinal_frequency_cm-1": 815}, "measured": ["Measured: highest zone-centre phonon 856 cm⁻¹ (powder, Raman spectroscopy).", "Measured: highest zone-centre phonon 854 cm⁻¹ (polycrystal, Raman).", "Measured: refractive index 2.4 (Brillouin scattering combined with laser ultrasonics).", "Measured on Ge3N4 (phase not stated): static permittivity 6.5 (film)."], "structure": {"origin_choice": 2, "cell": {"a": 8.215}, "sites": [["Ge", "8a", 0.125, 0.125, 0.125], ["Ge", "16d", 0.5, 0.5, 0.5], ["N", "32e", 0.2581, 0.2581, 0.2581]], "relaxed_in": "r²SCAN", "starting_structure": "a calculated one from the Materials Project"}, "ground_state": {"method": "r²SCAN", "program": "dft", "energy_above_hull_meV_per_atom": 108, "magnetic_order": "none"}, "notes_on_the_results": {"notes": ["Of the 8.47 that the ions add to the mean permittivity, 7.26 comes from the vibration at 480 cm⁻¹ (kinetic energy 79% N and 21% Ge) and 1.17 from that at 669 cm⁻¹ (93% N). The polar vibrations' mean frequency, weighted by what each adds and taken over inverse squares, is 497 cm⁻¹.", "The lowest optical vibration's kinetic energy is 97% Ge, and the highest one's 100% N.", "The structure's symmetry forbids piezoelectricity.", "The remaining notes are on the crystal's structure and ground state.", "The crystal lies 108 meV per atom above another structure of this formula, one from the Materials Project in space group P31c."]}, "run_times": {"this_property": ["r²SCAN DFPT Γ-point phonons, permittivity and Born charges with their ground state (14 atoms, 5×5×5 k-mesh, 8×8×8 k-mesh for the field's response in a reduced basis): 81 s on 16 vCPUs (AMD EPYC)."]}}